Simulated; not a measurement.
{"formula": "Cs3RhBr6", "space_group": "C2/m", "property": "band gap", "method": {"name": "HSE06, without phonons or spin–orbit coupling, but for the values that name the coupling", "program": "dft", "known_error": "In our tests on 13 compounds of Ru, Rh or Os without moments, to which it gave under 2.3 eV, HSE06's gap was always wider than the measured one, by 0.35 eV on average."}, "notes": ["If this gap lies between the filled and the empty d levels of Rh, excitations within that shell can absorb light far below it.", "Coordinates of k are in the reciprocal axes of the conventional cell."], "structure": {"cell": {"a": 13.424, "b": 7.731, "c": 8.504, "beta": 121.44}, "sites": [["Cs", "2a", 0, 0, 0], ["Cs", "4i", 0.2315, 0, 0.7375], ["Rh", "2d", 0, 0.5, 0.5], ["Br", "4i", 0.2958, 0, 0.2273], ["Br", "8j", 0.0519, 0.2732, 0.3465]], "relaxed_in": "r²SCAN+rVV10", "starting_structure": "a calculated one from the Alexandria database"}, "values": {"band_gap_eV": 3.17, "gap_type": "indirect, but nearly direct", "valence_top_at": "zone-boundary point k = (0.5, 0.5, −0.5)", "conduction_bottom_at": "zone-boundary point k = (1, 0, 0)", "least_direct_gap_eV": 3.19, "least_direct_gap_at": "zone-boundary point k = (1, 0, 0)", "band_gap_with_spin_orbit_eV": 3.08}, "ground_state": {"method": "r²SCAN+rVV10", "program": "dft", "energy_above_hull_meV_per_atom": 61, "band_gap_eV": 1.95, "magnetic_order": "none"}, "notes_on_the_results": {"notes": ["The gap with spin–orbit coupling is HSE06's, less the 0.09 eV that the coupling takes from the gap in r²SCAN on this structure."]}, "run_times": {"this_property": ["HSE06 single point with band energies (10 atoms, 3×3×3 k-mesh, bands at 7 k-points): 22 s on 16 vCPUs (Intel Xeon).", "r²SCAN single point, 2 runs (10 atoms): 11 s (3×3×3 k-mesh) and 37 s (120 k-points) on 4 vCPUs (Intel Xeon).", "r²SCAN single point with band energies (10 atoms, 3×3×3 k-mesh, bands at 77 k-points): 10 s on 16 vCPUs (Intel Xeon).", "r²SCAN single point with band energies (10 atoms, 3×3×3 k-mesh, bands at 42 k-points): 27 s on 4 vCPUs (Intel Xeon).", "r²SCAN+SOC single point with band energies (10 atoms, 3×3×3 k-mesh, with a search for the band edges over many further k-points): 16 s on 16 vCPUs (Intel Xeon).", "Together these used 18 vCPU-minutes.", "Of these, the runs added for a study of the band edges with spin–orbit coupling (methods run: r²SCAN, r²SCAN+SOC) used 12 vCPU-minutes.", "A calculation may also rest on runs that weren't added for it."]}}